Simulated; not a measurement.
{"material": "amorphous SiO₂/largely crystalline HfO₂ with an oxide layer of 75% Th and 25% Sr", "family": "dipole layers between amorphous silica and largely crystalline hafnia", "design": {"dopant": "Sr", "codopant": "Th", "share": 75}, "added_cations_1e14_per_cm2": {"Sr": 1.81, "Th": 5.44}, "method": "Learned potentials made this structure. NEP89 quenched the two films, and PET-MAD relaxed them, and then, with every mass set to 25 u, melted the middle of the stack at 5000 K, held it at 3200 K for 4.5 ps, cooled it to 1400 K in 9 ps and then to 100 K, and relaxed it. r²SCAN at 500 eV (PAW, Γ point, dipole correction) then relaxed it for up to 12 steps, towards 0.12 eV/Å. Atoms tagged 0 stayed where the potentials put them, and those tagged 2 moved as one body. The undoped stacks' and crystalline oxides' values were calculated beforehand in the DFT code, with the same PAW files. A threshold shift is the vacuum step of a blank, which is the same stack with a layer of HfO₂, less this stack's.", "check_against_measurements": "This method missed its check: for six elements, differences between mean shifts were 0.32 V off, where 0.25 was allowed and predicting no change gives 0.44. That supports a large change's direction, and not its size. The other quantities are unchecked. Measured with Sr alone, in other stacks: the most negative of five caps of unknown dose (Kirsch et al., Applied Physics Letters, 2008), whose shifts were 0.25 to 0.6 V in size (Sivasubramani et al., VLSI Symposium 2007). No measured shift was compared for Th.", "limits": "There is no silicon channel, gate metal or fixed charge, and the layer was put at the interface by hand. The potentials have no explicit long-range electrostatics. PET-MAD's energies favour large dipoles more than r²SCAN's do, so it probably exaggerates differences between layers. The slab's free faces can set its gap. The melt's height is fixed by an assumed volume for each oxide, which the added thickness mostly repeats.", "note": "This is one small glass. Its step scatters from glass to glass by 0.6 to 1.2 V, depending on the layer, so only the mean of many is a prediction. A state's shares are as the DFT code divides it among the atoms, and another division would give other shares.", "zero_of_the_shifts": "The blank only adds HfO₂ to HfO₂, which should shift nothing, yet its vacuum step lies 0.26 ± 0.05 V from that of the stack with no layer, for an unknown cause. So the zero of these shifts is unsure by about that much, and those from the blank were mostly more negative than the measured ones.", "threshold_shift_of_all_cells_V": {"mean": -0.555, "standard_error": 0.072, "cells": 128, "mean_from_the_stack_with_no_layer": -0.291}, "r2SCAN": {"vacuum_step_hafnia_less_silica_eV": -1.853, "slab_gap_eV": 3.907, "highest_filled_state_shares": {"O": 0.95, "Si": 0.02, "Hf": 0.0, "Th": 0.03, "Sr": 0.0}, "lowest_empty_state_shares": {"O": 0.38, "Si": 0.0, "Hf": 0.61, "Th": 0.0, "Sr": 0.0}, "threshold_shift_V": 0.47, "largest_force_left_eV_per_angstrom": 0.095, "dopants": {"Sr": {"effective_coordination_number": 5.44, "oxygen_bond_angstrom": 2.609, "share_of_its_oxygens_on_Si": 0.42, "share_of_its_oxygens_on_Hf": 0.67}, "Th": {"effective_coordination_number": 5.73, "oxygen_bond_angstrom": 2.331, "share_of_its_oxygens_on_Si": 0.61, "share_of_its_oxygens_on_Hf": 0.45}}, "Si_O_Si_bridges": 38, "oxygens_on_one_Si": 20, "O_O_bonds": 0}, "structure_from_the_learned_potentials": {"cell_angstrom": [10.5, 10.5, 30.0], "elements": "O O O O O O O O Si O Si O O O Si O Si O O Si O Si O O Si Si Si O O O Si O O O Si O Si O O O Si O O O O O O O O Si Si Si Si O Si O O O O Si O O Si O Si O Si O O O Si Si Hf O O Hf Hf O O O O Hf O O O O O Hf O Hf O O O O Hf O O Hf O Hf O Hf O O O O O O Hf O O O O Hf Hf Hf O Hf O O Hf O O O Hf O Hf O O O Hf Hf O O Hf O Hf O O O Hf O Hf O O Th O O O Th Th Th O Th O O O O O O O Sr Sr O Th O", "tags": "0010101011011011001010000001111001010101011010001010001011110011101010112121222212122121111211212112121222112222121121221121221221221121111212111111111111111111111111", "positions_angstrom": [[5.346, 7.885, 5.676], [6.791, 5.822, 6.076], [10.234, 7.971, 10.893], [0.037, 2.566, 6.892], [0.224, 3.992, 14.734], [3.437, 4.273, 8.31], [10.477, 3.453, 12.104], [1.665, 0.792, 5.923], [3.259, 6.336, 15.323], [6.684, 8.722, 9.609], [1.586, 2.216, 6.686], [7.249, 4.994, 10.059], [9.03, 6.771, 14.017], [2.336, 8.826, 7.422], [7.256, 10.26, 9.547], [1.733, 3.463, 10.11], [7.77, 0.373, 6.524], [4.191, 5.452, 6.052], [0.095, 1.506, 13.939], [1.474, 7.513, 7.898], [6.342, 0.868, 10.34], [8.383, 5.905, 6.346], [7.542, 0.557, 8.12], [5.347, 9.317, 7.872], [9.937, 8.491, 6.136], [5.214, 8.133, 8.986], [2.143, 9.734, 6.061], [2.237, 3.132, 13.262], [5.425, 1.963, 17.046], [4.223, 8.165, 10.199], [9.063, 8.871, 11.503], [5.153, 6.782, 8.071], [8.458, 3.424, 8.211], [4.807, 1.245, 12.398], [2.932, 2.97, 9.125], [3.988, 9.61, 13.722], [5.375, 6.476, 6.474], [5.992, 3.291, 11.617], [8.534, 5.994, 7.971], [2.118, 8.067, 12.004], [9.028, 3.075, 6.713], [8.124, 2.922, 13.546], [9.893, 4.757, 9.904], [8.937, 9.77, 6.225], [1.171, 5.72, 11.465], [9.098, 7.178, 5.599], [3.725, 9.862, 5.62], [1.899, 6.135, 7.118], [8.594, 10.087, 10.506], [8.52, 4.809, 9.081], [6.41, 4.879, 11.428], [2.922, 4.879, 6.88], [5.168, 9.394, 6.243], [10.449, 7.977, 7.59], [7.69, 7.018, 13.151], [0.84, 8.941, 5.356], [5.055, 5.685, 11.652], [9.426, 9.498, 12.954], [7.816, 7.845, 11.779], [4.748, 0.507, 13.916], [6.382, 10.398, 5.81], [2.355, 1.893, 8.072], [1.191, 7.278, 10.979], [4.125, 2.312, 10.006], [6.364, 3.181, 16.645], [8.192, 1.866, 6.016], [5.322, 1.9, 11.015], [2.261, 3.598, 6.088], [1.706, 7.24, 9.446], [8.988, 4.465, 5.861], [0.598, 4.324, 10.891], [0.658, 2.961, 13.528], [3.922, 2.345, 24.218], [5.568, 7.57, 18.114], [2.633, 4.098, 24.588], [8.569, 3.805, 18.311], [1.256, 4.097, 23.118], [0.134, 9.347, 22.822], [7.914, 5.84, 22.628], [7.908, 9.342, 22.627], [3.305, 4.751, 15.726], [3.919, 9.345, 24.219], [9.514, 0.411, 19.983], [5.387, 5.846, 22.821], [5.073, 7.595, 24.64], [1.401, 0.533, 20.922], [2.66, 9.345, 22.636], [7.671, 9.281, 20.38], [5.159, 2.176, 19.834], [8.954, 0.523, 17.776], [6.526, 4.252, 17.886], [7.878, 7.594, 24.58], [6.813, 0.472, 21.089], [4.509, 7.262, 15.837], [1.256, 7.598, 23.12], [1.467, 7.823, 20.977], [2.628, 0.595, 24.59], [4.365, 0.901, 18.326], [9.364, 8.193, 19.918], [3.924, 5.845, 24.216], [3.871, 4.598, 20.474], [6.508, 4.096, 23.113], [6.495, 4.136, 21.034], [10.319, 7.598, 24.644], [5.075, 4.096, 24.641], [2.63, 7.598, 24.592], [3.282, 6.128, 18.508], [1.443, 3.81, 20.808], [9.167, 9.345, 24.211], [2.664, 5.849, 22.635], [0.137, 2.347, 22.822], [5.383, 9.347, 22.823], [8.626, 10.353, 15.893], [9.169, 2.346, 24.212], [3.447, 2.754, 20.668], [9.415, 6.795, 18.345], [5.07, 0.596, 24.643], [0.237, 2.205, 20.116], [7.877, 0.598, 24.576], [10.317, 0.596, 24.64], [3.6, 7.914, 17.591], [6.05, 3.981, 15.26], [7.88, 4.098, 24.589], [7.496, 9.743, 18.384], [6.5, 0.597, 23.111], [7.911, 2.354, 22.628], [3.424, 9.026, 20.752], [0.14, 5.848, 22.827], [10.322, 4.094, 24.642], [7.685, 1.922, 18.682], [1.254, 0.597, 23.118], [9.169, 5.844, 24.214], [4.483, 9.766, 17.08], [2.418, 9.051, 18.953], [6.503, 7.597, 23.11], [0.685, 6.027, 18.952], [0.488, 9.41, 19.788], [4.01, 7.221, 20.678], [8.001, 2.816, 16.4], [2.662, 2.343, 22.636], [2.268, 5.963, 20.26], [5.384, 2.347, 22.823], [7.16, 2.339, 20.546], [2.704, 1.991, 18.958], [9.086, 3.274, 20.304], [8.435, 0.863, 13.832], [3.356, 6.18, 13.72], [8.491, 7.611, 16.739], [10.312, 2.395, 18.164], [4.275, 7.826, 12.408], [5.754, 5.896, 19.688], [6.543, 8.721, 16.262], [9.521, 5.053, 17.038], [4.194, 3.732, 13.834], [6.63, 7.724, 20.917], [7.36, 5.419, 12.7], [6.263, 0.145, 14.458], [6.501, 7.655, 14.033], [2.05, 7.142, 16.106], [4.692, 10.152, 19.854], [4.09, 1.721, 14.741], [10.413, 8.474, 15.203], [1.392, 4.331, 17.086], [10.491, 9.657, 17.868], [8.565, 4.584, 14.809], [8.144, 5.659, 19.221]]}, "structure_after_r2SCAN": {"cell_angstrom": [10.5, 10.5, 30.0], "elements": "O O O O O O O O Si O Si O O O Si O Si O O Si O Si O O Si Si Si O O O Si O O O Si O Si O O O Si O O O O O O O O Si Si Si Si O Si O O O O Si O O Si O Si O Si O O O Si Si Hf O O Hf Hf O O O O Hf O O O O O Hf O Hf O O O O Hf O O Hf O Hf O Hf O O O O O O Hf O O O O Hf Hf Hf O Hf O O Hf O O O Hf O Hf O O O Hf Hf O O Hf O Hf O O O Hf O Hf O O Th O O O Th Th Th O Th O O O O O O O Sr Sr O Th O", "tags": "0010101011011011001010000001111001010101011010001010001011110011101010112121222212122121111211212112121222112222121121221121221221221121111212111111111111111111111111", "positions_angstrom": [[5.346, 7.885, 5.676], [6.791, 5.822, 6.076], [10.159, 7.893, 10.863], [0.037, 2.566, 6.892], [0.177, 3.87, 14.692], [3.437, 4.273, 8.31], [10.441, 3.369, 12.064], [1.665, 0.792, 5.923], [3.177, 6.057, 15.256], [6.72, 8.65, 9.552], [1.586, 2.216, 6.686], [7.224, 4.998, 10.016], [9.032, 6.598, 13.928], [2.336, 8.826, 7.422], [7.259, 10.198, 9.515], [1.729, 3.444, 10.106], [7.77, 0.373, 6.524], [4.191, 5.452, 6.052], [0.083, 1.388, 13.928], [1.474, 7.513, 7.898], [6.271, 0.728, 10.319], [8.383, 5.905, 6.346], [7.542, 0.557, 8.12], [5.347, 9.317, 7.872], [9.937, 8.491, 6.136], [5.214, 8.133, 8.986], [2.143, 9.734, 6.061], [2.189, 2.98, 13.189], [5.37, 1.59, 16.979], [4.239, 8.172, 10.212], [9.009, 8.807, 11.497], [5.153, 6.782, 8.071], [8.458, 3.424, 8.211], [4.78, 1.243, 12.387], [2.932, 2.97, 9.125], [4.008, 9.48, 13.629], [5.375, 6.476, 6.474], [6.067, 3.18, 11.521], [8.534, 5.994, 7.971], [2.037, 8.003, 12.019], [9.028, 3.075, 6.713], [8.143, 2.826, 13.536], [9.882, 4.744, 9.905], [8.937, 9.77, 6.225], [1.138, 5.671, 11.467], [9.098, 7.178, 5.599], [3.725, 9.862, 5.62], [1.899, 6.135, 7.118], [8.575, 10.031, 10.497], [8.52, 4.809, 9.081], [6.39, 4.782, 11.368], [2.922, 4.879, 6.88], [5.168, 9.394, 6.243], [10.449, 7.977, 7.59], [7.674, 6.874, 13.1], [0.84, 8.941, 5.356], [5.01, 5.541, 11.594], [9.371, 9.4, 12.959], [7.753, 7.781, 11.777], [4.729, 0.386, 13.858], [6.382, 10.398, 5.81], [2.355, 1.893, 8.072], [1.127, 7.225, 10.968], [4.121, 2.295, 9.998], [6.293, 2.819, 16.559], [8.192, 1.866, 6.016], [5.318, 1.824, 10.972], [2.261, 3.598, 6.088], [1.691, 7.228, 9.45], [8.988, 4.465, 5.861], [0.576, 4.273, 10.886], [0.613, 2.846, 13.476], [3.83, 1.866, 24.177], [5.524, 7.133, 18.076], [2.541, 3.62, 24.547], [8.493, 3.362, 18.272], [1.165, 3.618, 23.077], [0.042, 8.869, 22.78], [7.822, 5.362, 22.586], [7.817, 8.863, 22.586], [3.216, 4.48, 15.652], [3.827, 8.866, 24.177], [9.434, -0.059, 19.989], [5.296, 5.367, 22.779], [4.981, 7.116, 24.598], [1.345, 0.06, 20.881], [2.569, 8.867, 22.594], [7.6, 8.816, 20.351], [5.077, 1.742, 19.782], [8.901, 0.079, 17.788], [6.465, 3.836, 17.848], [7.787, 7.115, 24.538], [6.716, 0.001, 21.048], [4.47, 6.915, 15.784], [1.164, 7.119, 23.078], [1.374, 7.354, 20.948], [2.536, 0.117, 24.548], [4.299, 0.525, 18.254], [9.283, 7.724, 19.889], [3.832, 5.366, 24.175], [3.782, 4.128, 20.413], [6.416, 3.618, 23.072], [6.408, 3.662, 20.99], [10.227, 7.119, 24.602], [4.983, 3.617, 24.599], [2.539, 7.12, 24.55], [3.233, 5.701, 18.466], [1.35, 3.33, 20.783], [9.075, 8.866, 24.169], [2.572, 5.37, 22.593], [0.045, 1.869, 22.781], [5.291, 8.869, 22.782], [8.565, 9.977, 15.91], [9.077, 1.868, 24.17], [3.354, 2.29, 20.611], [9.35, 6.339, 18.3], [4.978, 0.118, 24.601], [0.141, 1.741, 20.093], [7.785, 0.119, 24.534], [10.226, 0.118, 24.598], [3.546, 7.51, 17.569], [5.974, 3.703, 15.235], [7.788, 3.62, 24.547], [7.429, 9.292, 18.367], [6.408, 0.118, 23.069], [7.819, 1.876, 22.586], [3.335, 8.584, 20.715], [0.048, 5.37, 22.786], [10.23, 3.616, 24.6], [7.6, 1.475, 18.624], [1.162, 0.118, 23.076], [9.077, 5.366, 24.172], [4.427, 9.367, 17.066], [2.323, 8.56, 18.923], [6.411, 7.118, 23.068], [0.631, 5.586, 18.915], [0.414, 8.93, 19.769], [3.927, 6.779, 20.641], [7.926, 2.457, 16.306], [2.57, 1.864, 22.595], [2.205, 5.514, 20.206], [5.293, 1.869, 22.781], [7.063, 1.867, 20.492], [2.628, 1.587, 18.871], [8.997, 2.806, 20.264], [8.427, 0.755, 13.96], [3.262, 5.964, 13.656], [8.412, 7.124, 16.681], [10.224, 1.914, 18.137], [4.182, 7.647, 12.378], [5.672, 5.444, 19.639], [6.486, 8.331, 16.261], [9.496, 4.606, 17.043], [4.16, 3.532, 13.733], [6.544, 7.268, 20.878], [7.319, 5.298, 12.648], [6.248, 0.05, 14.366], [6.491, 7.433, 14.045], [2.014, 6.892, 16.078], [4.534, 9.763, 19.815], [4.008, 1.54, 14.712], [10.392, 8.231, 15.147], [1.38, 3.879, 17.027], [10.42, 9.191, 17.856], [8.505, 4.453, 14.824], [8.077, 5.212, 19.186]]}, "run_times": ["melt and quench of 2 cells with the learned potential PET-MAD, 64 runs (166 atoms): 2,112 to 5,669 s each on 4 vCPUs (AMD EPYC, Intel Xeon).", "r²SCAN relaxation, 128 runs (166 atoms): 172 to 1,540 s each on 16 vCPUs (AMD EPYC, Intel Xeon).", "HSE06 single point, 4 runs (166 atoms): 456 to 964 s each on 16 vCPUs (AMD EPYC, Intel Xeon)."]}